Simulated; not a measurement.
{"formula": "CsCoNpSe3", "space_group": "Cmcm", "property": "magnetic ground state among collinear orders", "method": {"name": "r²SCAN+rVV10", "program": "dft", "known_error": "On compounds of Ce, Yb and the actinides in our tests, it told rightly whether a magnet has a net moment or is an antiferromagnet in 29 of 41, and gave moments to 30 of 43 that have no magnetic order."}, "notes": ["The moments are spins alone, and a site's is that within a sphere whose radius is about 0.4 of its atom's shortest bond.", "A label such as Se2 counts that element's sites, in the structure's order.", "The values with spin–orbit coupling rest on a further run, with no atom moved and the spins started along c. All the others leave it out. A small change in an actinide's spin doesn't show that the coupling matters little.", "A partly filled 5f shell has several states in r²SCAN, and a calculation can end in one that is up to 0.1 eV per atom above the lowest, with another gap and another ranking of the magnetic orders.", "The moments on neptunium are the spins alone, without the orbital moment, which opposes the spin and is usually as large or larger. The real moments on neptunium, and their order, may be quite different, or they may vanish.", "The fillings of the 5f orbitals in these states weren't compared, so some of the difference between them may not be a coupling of the spins.", "r²SCAN puts the filled 5f levels of neptunium too high and the empty ones too low, so the real gap may be much wider than r²SCAN's."], "caution": "Some of these results are doubtful; see the notes after them.", "values": {"magnetic_order": "antiferromagnetic", "kind_of_order_is_decided_in_this_method": true, "net_moment_μB_per_formula_unit": 0.0, "site_moments_μB": {"Co": [2.03, -2.03], "Np": [3.26, -3.26], "Se2": [0.04, -0.04]}, "with_spin_orbit": {"sizes_of_spin_moments_μB": {"Co": 1.99, "Np": 3.05}}, "without_it_on_the_same_k_points": {"sizes_of_spin_moments_μB": {"Co": 2.03, "Np": 3.26}}, "list_of_orders": [{"order": "the ground state's order (spins opposed in half of the Co–Np pairs at 3.48 Å, all of the Co–Co pairs at 4.15 Å, all of the Np–Np pairs at 5.45 Å, all of the Co–Co pairs at 5.58 Å and half of the Co–Np pairs at 7.81 Å)", "energy_meV_per_magnetic_atom": -46}, {"order": "spins opposed in half of the Co–Np pairs at 3.48 Å, all of the Co–Co pairs at 4.15 Å, none of the Np–Np pairs at 5.45 Å, all of the Co–Co pairs at 5.58 Å and all of the Co–Np pairs at 7.81 Å", "energy_meV_per_magnetic_atom": -45}, {"order": "spins opposed in half of the Co–Np pairs at 3.48 Å, all of the Co–Co pairs at 4.15 Å, none of the Np–Np pairs at 5.45 Å, all of the Co–Co pairs at 5.58 Å and none of the Co–Np pairs at 7.81 Å", "energy_meV_per_magnetic_atom": -45}, {"order": "Co opposed to Np (spins opposed in all of the Co–Np pairs at 3.48 Å, none of the Co–Co pairs at 4.15 Å, none of the Np–Np pairs at 5.45 Å, none of the Co–Co pairs at 5.58 Å and all of the Co–Np pairs at 7.81 Å)", "energy_meV_per_magnetic_atom": -3.3}, {"order": "parallel spins", "energy_meV_per_magnetic_atom": 0}]}, "structure": {"cell": {"a": 4.096, "b": 15.846, "c": 10.756}, "sites": [["Cs", "4c", 0, 0.2629, 0.25], ["Co", "4c", 0, 0.5395, 0.25], ["Np", "4a", 0, 0, 0], ["Se", "4c", 0, 0.947, 0.25], ["Se", "8f", 0, 0.3802, 0.5604]], "relaxed_in": "r²SCAN+rVV10", "starting_structure": "a calculated one from the Open Quantum Materials Database"}, "ground_state": {"method": "r²SCAN+rVV10", "program": "dft", "energy_above_hull_meV_per_atom": 0}, "notes_on_the_results": {"notes": ["By their coarse meshes of k-points, the list's energies can be several meV off.", "Spins are opposed in half of the Co–Np pairs at 3.44 Å and in all of the Co–Co pairs at 4.10 Å. The spins form alternating (112) layers, 3.2 Å apart. The pairs that Se bridges at over 140° are Np–Se–Np at 5.38 Å (145°), all opposed.", "This is the lowest state found from 12 collinear starts. The list's distances and energies, per Co or Np atom, are from rougher runs with fewer k-points, on the structure relaxed from parallel spins. With the two compared states relaxed and with the full k-points, this state lies 56 meV per Co or Np atom below parallel spins. The list leaves out further states, from −36 up. In the list, the states at −45, −3.3 and 0 are metals.", "In its magnetic order, a distortion strains the crystal by up to 0.5% and shifts atoms by up to 0.02 Å, which is averaged out in the structure that is given. Before that averaging, Np has 6 Se (2 at 2.82, 2 at 2.85 and 2 at 2.89 Å).", "The ground state's band edges weren't searched for again with spin–orbit coupling, so its gap with that may be too wide."]}}